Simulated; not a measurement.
{"formula": "C11H8Br2N4", "space_group": "Cc", "property": "Bader charges", "method": {"name": "r²SCAN+rVV10, with Bader's analysis of the density", "program": "our DFT code", "known_error": "In our tests on over 100 crystals, our DFT code's and VASP's mean charges of an element differed by 0.01 e in the median, and by about 0.3 e at most, in perchlorates, where our DFT code's match a calculation with all the electrons."}, "notes": ["Sites are numbered by element in the order of the structure's list, and are given only where an element's atoms differ by 0.05 e or more.", "A Bader charge is not an oxidation state: in a salt it's usually smaller, and in an alloy it also counts how the atoms share the space.", "Our own script averages the atoms' charges, and gives any maximum of the density on a bond between two like atoms of a non-metal or metalloid to those atoms.", "The remaining notes are on the crystal's structure and ground state.", "In a crystal of molecules, the gap in r²SCAN+rVV10 was typically 35 to 45% narrower than by G₀W₀ in our tests."], "values": {"mean_charges_e": {"C": 0.36, "H": 0.18, "N": -1.3, "Br": -0.1}, "charges_of_unlike_sites_e": {"C1": 0.58, "C2": -0.02, "C3": 0.54, "C4": 0.73, "C5": 0.46, "C6": 0.6, "C7": 0.58, "C8": -0.11, "C9": 0.61, "C10": 0.02, "C11": -0.01, "H1": 0.08, "H2": 0.46, "H3": 0.47, "H4": 0.06, "H5": 0.05, "H6": 0.08, "H7": 0.1, "H8": 0.13}, "mean_basin_volumes_Å3": {"C": 9.4, "H": 5.6, "N": 16.3, "Br": 34.3}}, "structure": {"cell": {"a": 24.751, "b": 3.79, "c": 14.961, "beta": 126.29}, "sites": [["C", "4a", 0, 0.0364, 0], ["C", "4a", 0.0065, 0.374, 0.8486], ["C", "4a", 0.0635, 0.2531, 0.9489], ["C", "4a", 0.1312, 0.3124, 0.9817], ["C", "4a", 0.2046, 0.4036, 0.4549], ["C", "4a", 0.2072, 0.2656, 0.3688], ["C", "4a", 0.2635, 0.41, 0.5627], ["C", "4a", 0.2702, 0.1435, 0.4023], ["C", "4a", 0.3255, 0.164, 0.5114], ["C", "4a", 0.4399, 0.368, 0.4013], ["C", "4a", 0.4439, 0.1923, 0.3239], ["H", "4a", 0.0123, 0.5249, 0.7934], ["H", "4a", 0.1091, 0.3403, 0.252], ["H", "4a", 0.1479, 0.1264, 0.2029], ["H", "4a", 0.1713, 0.1851, 0.0593], ["H", "4a", 0.2621, 0.5095, 0.6295], ["H", "4a", 0.3738, 0.0691, 0.5355], ["H", "4a", 0.3924, 0.4233, 0.3869], ["H", "4a", 0.3987, 0.1005, 0.2465], ["N", "4a", 0.0598, 0.0833, 0.0245], ["N", "4a", 0.1412, 0.4935, 0.4228], ["N", "4a", 0.1521, 0.2682, 0.2639], ["N", "4a", 0.3228, 0.295, 0.5919], ["Br", "4a", 0.2782, 0.051, 0.7935], ["Br", "4a", 0.4962, 0.3355, 0.114]], "relaxed_in": "r²SCAN+rVV10", "starting_structure": "a measured one from the Crystallography Open Database"}, "ground_state": {"method": "r²SCAN+rVV10", "program": "our DFT code", "energy_above_hull_meV_per_atom": 331, "magnetic_order": "none"}, "run_times": {"this_property": ["Our DFT code, r²SCAN+rVV10 single point with Bader charges (50 atoms, 80 k-points): 36 s on 16 vCPUs (AMD EPYC)."]}}